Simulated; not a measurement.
{"formula": "C16H13BrO2S", "space_group": "P-1", "property": "orbital make-up of the electronic states", "method": {"name": "r²SCAN+rVV10, with Löwdin's projections of the states", "program": "our DFT code", "known_error": "In our tests on 61 crystals, our DFT code and VASP agreed within 0.05 eV on a centre and 1 point on a share nine times in ten, but another choice of orbitals often changes a share by 10 to 60% of itself, and typically moves a centre by 0.1 eV, or by 0.3 for an early metal's d and 0.7 for a metal's p."}, "notes": ["Our DFT code projects the states on free atoms' orbitals, made orthogonal by Löwdin's method, and our own script averages over energy, so counts and shares are approximate.", "A shell's centre is the mean energy of the middle 80% of its filled states, over all its element's atoms, and its marks are the means around their 10% and 90% points. Its count includes its share of the bonds, so a formally empty shell has one too.", "Energies are from the valence-band top, and states are counted down to −12 eV. A shell may have gaps between its marks, so its centre is a mean and needn't be a level. Weight in a distant band can pull a mark far out, and the centre too.", "The shares of the highest filled and the lowest empty state are means over any states that are degenerate with them. Those within 0.3 eV can differ, since a flatter band nearby can outweigh that state.", "The rest of the states lies in shells that aren't named, such as most elements' outer s, or in no orbital, as between the atoms.", "These states are calculated without spin–orbit coupling, which would split Br 4p.", "The remaining notes are on the crystal's structure and ground state.", "In a crystal of molecules, the gap in r²SCAN+rVV10 was typically 35 to 45% narrower than by G₀W₀ in our tests."], "caution": "Some of these results are doubtful; see the notes after them.", "values": {"filled_shells": {"C 2p": {"electrons_per_atom": 2.8, "centre_eV": -5.06, "lower_mark_eV": -9.5, "upper_mark_eV": -1.2}, "H 1s": {"electrons_per_atom": 0.7, "centre_eV": -5.83, "lower_mark_eV": -10.2, "upper_mark_eV": -3.5}, "O 2p": {"electrons_per_atom": 4.5, "centre_eV": -4.21, "lower_mark_eV": -8.2, "upper_mark_eV": -0.8}, "S 3p": {"electrons_per_atom": 2.8, "centre_eV": -5.27, "lower_mark_eV": -9.0, "upper_mark_eV": -1.1}, "Br 4p": {"electrons_per_atom": 5.0, "centre_eV": -2.71, "lower_mark_eV": -5.9, "upper_mark_eV": -1.3}}, "shares_within_0.3_eV_of_the_valence_band_top_percent": {"C 2p": 82, "O 2p": 6, "Br 4p": 5, "S 3p": 3, "H 1s": 1, "the rest": 2}, "shares_within_0.3_eV_of_the_conduction_band_bottom_percent": {"C 2p": 86, "O 2p": 5, "Br 4p": 2, "S 3p": 2, "H 1s": 1, "the rest": 5}, "shares_of_the_highest_filled_state_percent": {"C 2p": 82, "Br 4p": 7, "O 2p": 5, "S 3p": 4, "the rest": 2}, "shares_of_the_lowest_empty_state_percent": {"C 2p": 86, "O 2p": 5, "S 3p": 1, "Br 4p": 1, "H 1s": 1, "the rest": 5}}, "structure": {"cell": {"a": 7.697, "b": 8.165, "c": 12.027, "alpha": 76.94, "beta": 71.29, "gamma": 69.52}, "sites": [["C", "2i", 0.0753, 0.3879, 0.3354], ["C", "2i", 0.0883, 0.4031, 0.2158], ["C", "2i", 0.1391, 0.0246, 0.734], ["C", "2i", 0.1477, 0.22, 0.389], ["C", "2i", 0.1626, 0.9662, 0.847], ["C", "2i", 0.1722, 0.257, 0.1523], ["C", "2i", 0.1809, 0.2818, 0.0233], ["C", "2i", 0.23, 0.0704, 0.3302], ["C", "2i", 0.2352, -0.0032, 0.5225], ["C", "2i", 0.2436, 0.0897, 0.2096], ["C", "2i", 0.2566, 0.927, 0.6406], ["C", "2i", 0.2836, 0.9264, 0.4191], ["C", "2i", 0.3001, 0.8075, 0.8681], ["C", "2i", 0.3892, 0.3155, 0.6754], ["C", "2i", 0.3956, 0.7682, 0.6641], ["C", "2i", 0.4166, 0.7062, 0.778], ["H", "2i", 0.0176, 0.5016, 0.3827], ["H", "2i", 0.0271, 0.1453, 0.7181], ["H", "2i", 0.0352, 0.5326, 0.1692], ["H", "2i", 0.0395, 0.3005, 0.0117], ["H", "2i", 0.0729, 0.0442, 0.9177], ["H", "2i", 0.2254, 0.3978, 0.9762], ["H", "2i", 0.2821, 0.167, 0.9814], ["H", "2i", 0.3061, 0.9766, 0.1615], ["H", "2i", 0.3195, 0.4498, 0.6971], ["H", "2i", 0.3206, 0.2883, 0.618], ["H", "2i", 0.3866, 0.2201, 0.7552], ["H", "2i", 0.4932, 0.6934, 0.5927], ["H", "2i", 0.4736, 0.4159, 0.2062], ["O", "2i", 0.1533, 0.1762, 0.5048], ["O", "2i", 0.2764, 0.6794, 0.3139], ["S", "2i", 0.3641, 0.7001, 0.4026], ["Br", "2i", 0.3257, 0.7311, 0.025]], "relaxed_in": "r²SCAN+rVV10", "starting_structure": "a measured one from the Crystallography Open Database"}, "ground_state": {"method": "r²SCAN+rVV10", "program": "our DFT code", "energy_above_hull_meV_per_atom": 221, "magnetic_order": "none"}, "notes_on_the_results": {"notes": ["What a shell has below the lowest energy that is counted, as in the 2s bands of N, O and F, is left out, so its count can be short. That limit may run through a band here, so the marks and centres of H 1s may depend on it.", "The remaining notes are on the crystal's structure and ground state.", "Its volume ends 5% smaller than in the measured structure from which it began. The calculation leaves out thermal and zero-point expansion."]}, "run_times": {"this_property": ["Our DFT code, r²SCAN+rVV10 single point with density of states (66 atoms, 48 k-points, 320-point k-mesh for the density of states): 6.6 min on 16 vCPUs (AMD EPYC)."]}}